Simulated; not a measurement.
{"formula": "LaMnTeO6", "space_group": "C2/c", "property": "band gap", "method": {"name": "HSE06, without phonons or spin–orbit coupling, but for the values that name the coupling", "program": "dft", "known_error": "In our tests on 44 magnetic insulators of 3d metals, HSE06 missed the measured gap, mostly an edge of absorption, by 0.7 eV on average, and was usually too wide."}, "notes": ["The least direct gap is taken within one spin.", "Excitations within a partly filled d shell can absorb light far below this gap.", "That is with the moments along c, and is only an estimate, since a magnet's band edges may be other states in the two methods.", "Coordinates of k are in the reciprocal axes of the conventional cell.", "The remaining notes are on the crystal's structure and ground state.", "r²SCAN+U can choose the wrong magnetic order, or give one to a crystal that really has none.", "With a U, an order of the d orbitals can distort a crystal far more than it really does."], "caution": "The crystal's structure or ground state is in some doubt; see the notes after the results.", "structure": {"cell": {"a": 5.342, "b": 8.825, "c": 10.396, "beta": 91.5}, "sites": [["La", "4a", 0, 0, 0], ["Mn", "4e", 0, 0.3284, 0.25], ["Te", "4e", 0, 0.6646, 0.25], ["O", "8f", 0.1253, 0.4956, 0.3534], ["O", "8f", 0.1617, 0.1962, 0.8628], ["O", "8f", 0.1936, 0.1766, 0.3478]], "relaxed_in": "r²SCAN+U (U = 1.7 eV on Mn)", "starting_structure": "a calculated one from the Open Quantum Materials Database"}, "values": {"band_gap_eV": 2.89, "gap_type": "indirect", "valence_top_at": "Γ", "conduction_bottom_at": "zone-boundary point k = (0, 1, 0)", "least_direct_gap_eV": 2.97, "least_direct_gap_at": "zone-boundary point k = (0, 1, 0)", "band_gap_with_spin_orbit_eV": 2.89, "sizes_of_the_largest_moments_within_atomic_spheres_μB": {"Mn": 3.35}}, "ground_state": {"method": "r²SCAN+U", "program": "dft", "energy_above_hull_meV_per_atom": 0, "band_gap_eV": 1.34, "band_gap_with_spin_orbit_eV": 1.34, "magnetic_order": "ferromagnetic", "kind_of_order_is_decided_in_this_method": false}, "notes_on_the_results": {"notes": ["Both edges belong to the majority spin.", "Spin–orbit coupling doesn't change the gap in r²SCAN+U on this structure, and so is taken not to change HSE06's.", "The remaining notes are on the crystal's structure and ground state.", "The crystal's relaxation began in space group P-31c with 18 atoms in the primitive cell, and didn't keep that symmetry.", "The magnetic order is undecided, since the lowest states are too close to rank with confidence.", "The gap depends on the order: in r²SCAN+U and on the same k-points, another state, with opposed spins and no net moment, has a gap that is 0.16 eV wider."]}, "run_times": {"this_property": ["HSE06 single point with band energies (18 atoms, 30 k-points, bands at 5 k-points, spin-polarised): 54 s on 16 vCPUs (AMD EPYC)."]}}